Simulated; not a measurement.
{"formula": "K3GdCl6", "space_group": "P2_1/c", "property": "magnetic ground state among collinear orders", "method": {"name": "r²SCAN+rVV10", "program": "dft", "known_error": "On compounds whose moments are Gd's in our tests, it told rightly whether a magnet has a net moment or is an antiferromagnet in 74 of 88, and gave a net moment to 14 of the 68 antiferromagnets. Its competing phases and elements may have used any of our builds. Put on one zero, their energies agreed within 0.13 meV per atom in nine of ten, but about one magnetic run in fifty ended in another state."}, "notes": ["The moments are spins alone, and a site's is that within a sphere whose radius is about 0.4 of its atom's shortest bond.", "The gap of a halide in r²SCAN+rVV10 is typically 25 to 35% too narrow, by our tests."], "caution": "Some of these results are doubtful; see the notes after them.", "values": {"magnetic_order": "ferromagnetic", "kind_of_order_is_decided_in_this_method": false, "net_moment_μB_per_formula_unit": 7.0, "magnetisation_T": 0.27, "site_moments_μB": {"Gd": 6.94}}, "structure": {"cell": {"a": 7.268, "b": 7.93, "c": 12.537, "beta": 123.03}, "sites": [["K", "2a", 0, 0, 0], ["K", "4e", 0.2098, 0.084, 0.7435], ["Gd", "2d", 0.5, 0, 0.5], ["Cl", "4e", 0.1439, 0.1736, 0.4433], ["Cl", "4e", 0.2614, 0.716, 0.4233], ["Cl", "4e", 0.4032, 0.0587, 0.2655]], "relaxed_in": "r²SCAN+rVV10", "starting_structure": "a calculated one from the Open Quantum Materials Database"}, "ground_state": {"method": "r²SCAN+rVV10", "program": "dft", "energy_above_hull_meV_per_atom": 28}, "notes_on_the_results": {"notes": ["Another structure of this formula, one from the Materials Project in space group P2_1/c too but with its atoms arranged differently, lies 5 meV per atom below the crystal.", "The magnetic order is undecided, since the lowest states are too close to rank with confidence. One of them has opposed spins and no net moment, and the values are for another. The spins lie 7.3 Å or more apart and hardly couple, so they would be paramagnetic at all but the lowest temperatures.", "This is the lowest state found from six collinear starts. The gap depends on the order: in r²SCAN+rVV10 and on the same k-points, another state, with opposed spins and no net moment, has a gap that is 0.06 eV wider."]}}